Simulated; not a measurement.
{"formula": "Li3Ca2NpS6", "space_group": "C2/m", "property": "magnetic ordering temperature, exchange couplings and magnons", "method": {"name": "r²SCAN fit to collinear orders' energies, with a classical Monte Carlo", "program": "The DFT code and UppASD 6.0.2", "known_error": "Our tests had too few crystals with such spins to give its error."}, "notes": ["These values belong to the calculated collinear order, which may well not be the real one, and another order would have others.", "The couplings are from the energies of collinear orders, with the relaxed crystal held. 10 runs were made, in cells of up to 24 atoms. The k-meshes have 40 to 50 points.", "The Curie–Weiss temperature is much rougher than an ordering temperature, and can have the wrong sign where couplings compete.", "With the same couplings, quantum spins S would have mean-field and Curie–Weiss temperatures (S + 1)/S times as large as these classical ones.", "The remaining notes are on the crystal's structure and ground state.", "A partly filled 5f shell has several states in r²SCAN, and a calculation can end in one that is up to 0.1 eV per atom above the lowest, with another gap and another ranking of the magnetic orders.", "The ground state's moments on neptunium are the spins alone, without the orbital moments that spin–orbit coupling brings. The real moments on neptunium, and their order, may be quite different, or they may vanish.", "r²SCAN puts the filled 5f levels of neptunium too high and the empty ones too low, so the real gap may be much wider than r²SCAN's.", "r²SCAN can choose the wrong magnetic order, or give one to a crystal that really has none."], "caution": "Some of these results are doubtful; see the notes after them.", "values": {"neel_temperature_K": null}, "structure": {"cell": {"a": 6.831, "b": 11.88, "c": 6.511, "beta": 109.63}, "sites": [["Li", "2a", 0, 0, 0], ["Li", "4g", 0, 0.354, 0], ["Ca", "4h", 0, 0.1687, 0.5], ["Np", "2d", 0, 0.5, 0.5], ["S", "4i", 0.262, 0, 0.7436], ["S", "8j", 0.2368, 0.3453, 0.7516]], "relaxed_in": "r²SCAN", "starting_structure": "a calculated one from the Alexandria database"}, "ground_state": {"method": "r²SCAN", "program": "dft", "energy_above_hull_meV_per_atom": 40, "magnetic_order": "antiferromagnetic", "kind_of_order_is_decided_in_this_method": false}, "notes_on_the_results": {"notes": ["Because of the f moments of Np, none of the figures below is given as a value.", "They are fitted to E = −Σ J e·e over pairs of unit vectors, so a positive J favours parallel spins. There are 5 couplings, out to 8.6 Å, which take in those of longer bonds. They have as many terms as there are energies, so nothing tests the fit. The spins are Np 2.0 μB, by the orders' net moments. Spin–orbit coupling is left out, and the functional describes the f moments of Np badly, so what follows may be far from the truth.", "The chief couplings in meV, each with the first atom's number of such neighbours and how their spins lie: Np–Np +15.2 (2 at 6.51 Å, parallel), −5.3 (2 at 6.83 Å, opposed), +4.7 (4 at 6.85 Å, half opposed), −5.1 (2 at 7.69 Å, opposed), +5.2 (4 at 8.63 Å, half opposed).", "All of one atom's couplings add up to: Np +51.2 meV. In such a sum each counts as positive where it favours this order. In the model, parallel spins lie 0.85 meV per spin above this order, with the structure held.", "Cooled in UppASD, the model ends in a spiral or canted state, 5.4 meV per spin below this order. That gain is 17.4% of the cooled state's energy. In that state the Np–Np pairs at 6.85 Å that are opposed in this order have a mean cosine of +0.44, and the Np–Np pairs at 8.63 Å that are opposed in this order have a mean cosine of +0.63.", "In a classical Monte Carlo (UppASD) the cooled state orders at 147 K, against 235 K in mean field. That state isn't the collinear order that was calculated. The Curie–Weiss temperature is +191 K for these classical spins.", "The remaining notes are on the crystal's structure and ground state.", "The magnetic order is undecided, since the lowest states are too close to rank with confidence.", "The gap depends on the order: in r²SCAN and on the same k-points, another state, with a net moment of 2.0 μB per formula unit, has a gap that is 0.09 eV narrower."]}, "run_times": {"this_property": ["r²SCAN single point, 10 runs (24 atoms, spin-polarised): from 29 s (40 k-points) to 2.8 min (50 k-points) on 16 vCPUs (Intel Xeon), summing to 12 min.", "UppASD, classical Heisenberg Monte Carlo temperature scan with the model's ground state (2 spins and 14 couplings per cell, supercells of some thousands of spins): 24 s on 16 vCPUs (Intel Xeon).", "Together these used 3.3 vCPU-hours."]}}